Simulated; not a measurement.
{"formula": "CaPaCl6", "space_group": "C2/m", "property": "orbital make-up of the electronic states", "method": {"name": "r²SCAN+rVV10, with Löwdin's projections of the states", "program": "our DFT code", "known_error": "In our tests on 61 crystals, our DFT code and VASP agreed within 0.05 eV on a centre and 1 point on a share nine times in ten, but another choice of orbitals often changes a share by 10 to 60% of itself, and typically moves a centre by 0.1 eV, or by 0.3 for an early metal's d and 0.7 for a metal's p."}, "notes": ["Our DFT code projects the states on free atoms' orbitals, made orthogonal by Löwdin's method, and our own script averages over energy, so counts and shares are approximate.", "A shell's centre is the mean energy of the middle 80% of its filled states, over all its element's atoms, and its marks are the means around their 10% and 90% points. Its count includes its share of the bonds, so a formally empty shell has one too.", "Energies are from the valence-band top, and states are counted down to −12 eV, or −17 for Pa 6d and Cl 3p. A shell may have gaps between its marks, so its centre is a mean and needn't be a level. Weight in a distant band can pull a mark far out, and the centre too.", "In reality the 5f states of Pa are much changed by spin–orbit coupling and by correlation, which are left out, so their figures are only a rough guide.", "The shares of the highest filled and the lowest empty state are means over any states that are degenerate with them. Those within 0.3 eV can differ, since a flatter band nearby can outweigh that state.", "The rest of the states lies in shells that aren't named, such as most elements' outer s, or in no orbital, as between the atoms. Most metals' empty p shells aren't projected on, so their neighbours' counts and shares take in part of that weight.", "The empty d shell of Ca is projected on for the shares, and not for the counts.", "The d shells of Ca and Pa are wide enough to take in part of the neighbours' states, so their weight in the filled states can be too high.", "The remaining notes are on the crystal's structure and ground state.", "Few compounds of Pa have been made, so a missing competing phase is likelier than usual.", "A partly filled 5f shell has several states in r²SCAN, and a calculation can end in one that is up to 0.1 eV per atom above the lowest, with another gap and another ranking of the magnetic orders.", "r²SCAN puts the filled 5f levels of protactinium too high and the empty ones too low, so the real gap may be much wider than r²SCAN's, as it was by 1.5 to 2 eV in our tests of three dioxides.", "With spin–orbit coupling a gap in r²SCAN+rVV10 is usually too narrow, so it needn't be nearer the real one than the gap without.", "r²SCAN+rVV10 can choose the wrong magnetic order, or give one to a crystal that really has none."], "caution": "The crystal's structure or ground state is in some doubt; see the notes after the results.", "structure": {"cell": {"a": 6.723, "b": 10.93, "c": 6.712, "beta": 105.83}, "sites": [["Ca", "2a", 0, 0, 0], ["Pa", "2d", 0, 0.5, 0.5], ["Cl", "4i", 0.2475, 0, 0.7399], ["Cl", "8j", 0.2395, 0.3368, 0.7474]], "relaxed_in": "r²SCAN+rVV10", "starting_structure": "a calculated one from the Open Quantum Materials Database"}, "values": {"filled_shells": {"Pa 6d": {"electrons_per_atom": 2.1, "centre_eV": null, "lower_mark_eV": null, "upper_mark_eV": -4.0}, "Pa 5f": {"electrons_per_atom": 1.8, "centre_eV": -1.59, "lower_mark_eV": -4.2, "upper_mark_eV": 0.0}, "Cl 3p": {"electrons_per_atom": 5.4, "centre_eV": -4.04, "lower_mark_eV": -5.2, "upper_mark_eV": -3.2}}, "shares_within_0.3_eV_of_the_valence_band_top_percent": {"Pa 5f": 99}, "shares_within_0.3_eV_of_the_conduction_band_bottom_percent": {"Pa 5f": 86, "Cl 3p": 9, "Ca 3d": 2, "the rest": 3}, "shares_of_the_highest_filled_state_percent": {"Pa 5f": 99}, "shares_of_the_lowest_empty_state_percent": {"Pa 5f": 84, "Cl 3p": 6, "Ca 3d": 6, "the rest": 3}, "other_spins_edge_below_the_valence_band_top_eV": 2.93, "other_spins_edge_above_the_conduction_band_bottom_eV": 0.45, "top_and_bottom_have_opposite_spins": false}, "ground_state": {"method": "r²SCAN+rVV10", "program": "our DFT code", "energy_above_hull_meV_per_atom": 39, "magnetic_order": "ferromagnetic", "kind_of_order_is_decided_in_this_method": false}, "notes_on_the_results": {"notes": ["Part of Pa 6d lies far down, among the s bands, which pull its lower mark down to −16.3 eV, and can pull its centre too, which comes out at −6.99 eV, so neither is given as a value.", "The remaining notes are on the crystal's structure and ground state.", "Another structure of this formula, one from Alexandria in space group R-3, lies 16 meV per atom below the crystal.", "The ground state's moments on protactinium are the spins alone, without the orbital moments that spin–orbit coupling brings. The real moments on protactinium, and their order, may be quite different, or they may vanish.", "The magnetic order is undecided, since the lowest states are too close to rank with confidence.", "The gap depends on the order: in r²SCAN+rVV10 and on the same k-points, another state, with opposed spins and no net moment, has a gap that is 0.07 eV wider."]}, "run_times": {"this_property": ["Our DFT code, r²SCAN+rVV10 single point with density of states, 2 runs (8 atoms, 100 k-points, 900-point k-mesh for the density of states, spin-polarised): 28 to 46 s each on 16 vCPUs (AMD EPYC).", "Of these, the runs added for the analysis of the shells (methods run: r²SCAN+rVV10) used 7.5 vCPU-minutes.", "Of these, the runs added for the analysis of the band edges (methods run: r²SCAN+rVV10) used 12 vCPU-minutes.", "A calculation may also rest on runs that weren't added for it."]}}